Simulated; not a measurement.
{"formula": "Cs2LiLuCl6", "space_group": "Fm-3m", "property": "surface energy and band edges", "of": {"face": "(1 1 1)", "termination": "half a plane of Li, with CsCl3 at 1.49 Å beneath it as cut"}, "method": {"name": "r²SCAN+rVV10 on a slab, with HSE06 for the band edges that are marked so", "program": "dft", "known_error": "In our tests on ten faces, ionisation energies were on average 0.4 eV off in HSE06 and 0.8 in r²SCAN, and up to 1.1 and 1.7 too low (MgO), and seven faces' affinities 0.3 and 0.4 eV off on average, and up to 0.9 and 1.2; the surface energy is untested."}, "notes": ["The band edges are the crystal's own, and leave out the face's states in the gap.", "The cut leaves half of one plane on each side, and a face that ends in a whole plane can have very different values.", "The cut breaks 13.0 Cs–Cl (3.64 Å) and 6.5 Li–Cl (2.58 Å) bonds per nm², for the two new faces together.", "The slab is bare and stoichiometric. A learned potential (PET-OMat) chose its cut and starting positions, from which r²SCAN+rVV10 relaxed it, with its middle held. A reconstruction may have been missed.", "The remaining notes are on the crystal's structure and ground state.", "The gap of a halide in r²SCAN+rVV10 is typically 25 to 35% too narrow, by our tests."], "values": {"surface_energy_J_per_m2": 0.29, "ionisation_energy_eV": 6.83, "electron_affinity_eV": 1.05, "ionisation_energy_hse06_eV": 7.41, "electron_affinity_hse06_eV": 0.69, "gap_at_face_eV": 5.51, "filled_surface_states_above_valence_top_eV": 0.27, "tensile_surface_stress_averaged_over_directions_N_per_m": -0.2, "outer_atoms_move_out_from_slab_middle_A": {"Li": -0.84}}, "structure": {"cell": {"a": 10.306}, "sites": [["Cs", "8c", 0.25, 0.25, 0.25], ["Li", "4a", 0, 0, 0], ["Lu", "4b", 0.5, 0.5, 0.5], ["Cl", "24e", 0.2502, 0, 0]], "relaxed_in": "r²SCAN+rVV10", "starting_structure": "a calculated one from the Materials Project", "slab": {"atoms": 80, "thickness_A": 23.8, "surface_cell": {"a": 7.29, "b": 12.62, "gamma": 90.0}}}, "ground_state": {"method": "r²SCAN+rVV10", "program": "dft", "energy_above_hull_meV_per_atom": 0, "magnetic_order": "none"}, "run_times": {"this_property": ["The learned potential PET-OMat, first guess at the structure, which DFT may not use (10 atoms): 7 s on 4 vCPUs (AMD EPYC).", "The learned potential PET-OMat, screening and relaxations of candidate slabs, 3 runs (at most 128 atoms): from 34 s (1 face) to 3.8 min (8 faces) on 16 vCPUs, summing to 5.6 min.", "r²SCAN+rVV10 relaxation in a fixed cell, 6 runs (cell with vacuum): from 25 s (30 atoms, 6 k-points, 5 steps) to 63 s (60 atoms, 6 k-points, 6 steps) on 16 vCPUs (Intel Xeon), summing to 3.8 min.", "r²SCAN+rVV10 single point, 6 runs (cell with vacuum): from 16 s (60 atoms, 2 k-points) to 74 s (80 atoms, 6 k-points) on 16 vCPUs (Intel Xeon), summing to 3.3 min.", "r²SCAN+rVV10 single point, 6 runs: from 10 s (10 atoms, 45 k-points) to 63 s (30 atoms, 6 k-points, cell with vacuum) on 4 vCPUs (Intel Xeon), summing to 3.3 min.", "r²SCAN+rVV10 single point with band energies, 3 runs (cell with vacuum): from 55 s (40 atoms, 9 k-points, bands at 16 k-points) to 2.4 min (80 atoms, 6 k-points, bands at 14 k-points) on 16 vCPUs (Intel Xeon), summing to 4.5 min.", "r²SCAN+rVV10 single point with band energies (10 atoms, 3×3×3 k-mesh, bands at 1 k-point): 7 s on 4 vCPUs (Intel Xeon).", "HSE06 single point, 4 runs: from 8 s (10 atoms, 3×3×3 k-mesh) to 1.8 min (60 atoms, 2 k-points, cell with vacuum) on 16 vCPUs (Intel Xeon), summing to 4.0 min.", "Together these used 5.9 vCPU-hours.", "These runs were for 3 cuts of its faces together."]}}